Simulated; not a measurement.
{"formula": "Sc2Zn2In", "space_group": "Cmmm", "property": "electric field gradients and quadrupole couplings", "method": {"name": "r²SCAN", "program": "dft", "known_error": "In our tests on 74 crystals, 83 quadrupole couplings of various elements lay typically 10% from the measured ones, and within 25% four times in five, though small ones can be far off."}, "notes": ["The gradients are for atoms at rest. Vzz is the tensor's principal value of largest size. A coupling is the size of eQVzz/h, for the isotope's tabulated quadrupole moment Q (Stone, IAEA, INDC(NDS)-0833, 2021).", "Spin–orbit coupling is left out, which can move the gradients at and beside In. In our tests it moved some heavy elements' by next to nothing, and Bi's in Bi₂Se₃ by over half."], "caution": "Some of these results are doubtful; see the notes after them.", "values": {"sites": {"Sc": {"Vzz_1e21_V_per_m2": -1.28, "asymmetry": 0.44, "isotope": "45Sc", "quadrupole_coupling_size_MHz": 6.83, "highest_NQR_line_MHz": 1.43}, "Zn": {"Vzz_1e21_V_per_m2": 5.16, "asymmetry": 0.75, "isotope": "67Zn", "quadrupole_coupling_size_MHz": 15.2, "highest_NQR_line_MHz": 4.19}, "In": {"Vzz_1e21_V_per_m2": 9.61, "asymmetry": 0.64, "Vzz_axis": "along c", "isotope": "115In", "quadrupole_coupling_size_MHz": 179, "highest_NQR_line_MHz": 28.9}}}, "structure": {"cell": {"a": 4.289, "b": 13.62, "c": 3.288}, "sites": [["Sc", "4i", 0, 0.1223, 0], ["Zn", "4j", 0, 0.2962, 0.5], ["In", "2c", 0.5, 0, 0.5]], "relaxed_in": "r²SCAN", "starting_structure": "a calculated one from the Alexandria database"}, "ground_state": {"method": "r²SCAN", "program": "dft", "energy_above_hull_meV_per_atom": 13, "magnetic_order": "none"}, "notes_on_the_results": {"notes": ["By Löwdin's projections, In's p orbital along the axis of Vzz holds 0.81 electrons, and the two across it 1.07 each on average. These counts move charge from anions to cations, so they compare only between sites with like neighbours, and to about 0.03 electron. In our tests such counts followed large changes of a gradient, but not always those of about 10%.", "At Sc and Zn, a coarser mesh of k-points may change the gradient by up to a quarter, or by 0.04 × 10²¹ V/m² where it is small.", "The remaining notes are on the crystal's structure and ground state.", "Learned potentials relaxed some other structures of this formula and put them higher, and DFT didn't calculate them, so one may still be lower."]}, "run_times": {"this_property": ["r²SCAN single point with electric field gradients (5 atoms, 4,116 k-points): 15 s on 16 vCPUs (AMD EPYC).", "r²SCAN single point with electric field gradients (5 atoms, 1,950 k-points): 24 s on 4 vCPUs (AMD EPYC).", "r²SCAN single point (5 atoms, 936 k-points): 15 s on 4 vCPUs (AMD EPYC).", "Together these used 6.6 vCPU-minutes."]}}